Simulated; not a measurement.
{"title": "SiI₂ leaving (*Ge)SiI₃, on Ge(111), with one H on each top Ge atom", "sort": "elimination of a divalent product", "process": "chemical etching, by neutral molecules or atoms in a vacuum, with no ions, light or solvent", "equation": "(*Ge)SiI₃ → *GeI + SiI₂(g)", "notation": "A star marks an atom that is bound to the rest of the solid, a dot a dangling bond, and (g) one molecule or atom in the gas.", "surface": "Ge(111), with one H on each top Ge atom. In place of one H, a further Si atom with I, I and I was bound to the surface.", "series": [{"series": "A surface atom hands back one end group and leaves with two (the surface: Ge(111), with one H on each top Ge atom; the site: 1; the atom's end groups: X₃; the atom's bonds to the solid: 1; the added atom: Si; the group that moves: X)", "what_changes": "the halogen X", "here": "I"}], "method": {"slab": "The slab was cut from the bulk crystal, with 3 bilayers and an H-capped back. The lowest bilayer and its H are held. For this record DFT relaxed all but the 27 held atoms of the slab's 75 (Ge₅₄SiH₁₇I₃), in a periodic cell of 12.00 by 12.00 Å at 120° (1.25 nm²) that is 27.5 Å high. The cell's sides and the held atoms' places were set beforehand, with our DFT code, another plane-wave PAW code.", "dft": "Plane-wave PAW DFT in VASP 6.6.1, with a cutoff of 500 eV, a 2×2 mesh of k-points shifted from Γ by 0.5 and 0.5 of a step, Gaussian smearing of 0.01 eV and a dipole correction. Each gas is one molecule in a box, at the same cutoff. The PAW datasets are VASP's Ge_GW, Ge_d, H_GW, I and Si, whose projectors are applied in real space on slabs. Of an element's two, the one with the d shell as valence is for its atoms in the bonds that the search named, those that leave, those bound to N, O or F before the step, and a gas's. Structures were converged on r²SCAN+rVV10's own forces, to 0.045 eV/Å unless a doubt says otherwise, by our optimiser, in which a learned potential only chooses the next point. Each energy is then a single point from a fresh start, with its total moment held at a whole number. Where a closed shell on a slab had orbitals that polarise easily, or a narrow gap, a start with opposed moments was tried too, and a triplet if that won, if the gap was narrow or, in r²SCAN+rVV10, if one atom had filled and empty levels close together. A molecule with a small gap was tried at other total moments. Other methods began from r²SCAN+rVV10's moments, and on a slab kept an open shell's total. The lowest state is given, and that search can miss a lower one. The values in HSE06-D3(BJ), rev-vdW-DF2 and RPBE are such single points on r²SCAN+rVV10's structures, and not those methods' own minima or saddles. RPBE has no dispersion term, so can put a state that dispersion binds, as it does a large adsorbed molecule, far too high. Short launches in RPBE start each run, seed its spins, and print the charges of r²SCAN+rVV10's orbitals, which they then hold still. Their energies and forces, of which VASP can warn, aren't used. HSE06's exact exchange is on VASP's coarser grid (PRECFOCK = Fast), which by an estimate puts about 1% of such cases off by 0.02 to 0.05 eV, or over 10% of a small value.", "search": "Paths were searched with the potential PET-MAD (PET-MAD-S 1.6, learned from r²SCAN without spin), with D3(BJ) added. From 3 choices of reacting atoms it relaxed 102 poses with the bonds half made, tried to climb from 8 of them to saddles, and drove the bonds from 10 other starts, and found 17 paths, repeats included. 6 of the lowest paths were then tried in DFT. The record gives the lowest, preferring those without side reactions. Each saddle has a negative curvature in DFT, and was followed down on both sides. A lower path, or another reaction altogether, may exist. Beside those counts, a second search from 27 new starts, with another learned potential, offered DFT two further paths. The path that is given came from it. The lowest product was also sought by a second search, from new starts.", "clusters": "A value “on a cluster” is the slab's in HSE06-D3(BJ), plus the named method's less HSE06-D3(BJ)'s on H13Ge5I3Si, which is cut from each structure around the reacting atoms, with H on its 12 cut bonds. A gas is its own cluster. Those runs are PySCF's, all-electron and scalar-relativistic (X2C), with density fitting and no counterpoise correction. The functionals are in x2c-TZVPPall with added diffuse functions, and the VV10 and rVV10 terms are evaluated on densities that were converged without them. Whatever the cluster leaves out, such as most of a molecule's binding by dispersion, stays the hybrid's. As a test of the cut, the change from r²SCAN+rVV10 to HSE06-D3(BJ) in the barrier differs by 0.03 eV between cluster and slab, or 2% of that value. In six steps of deposition, ωB97M-V's values on a cluster lay a mean 0.07 eV (6%) from its values on the whole slab in our DFT code, mostly binding more, and 0.19 eV (25%) for one adsorption.", "zero_point_terms": "They are harmonic, from the vibrations of 8 atoms at and around the reacting bonds, with all the others held. DFT's are from central differences of 0.03 Å, which soften the turning of an X–H, so that a free H₂'s or HF's reads up to about 200i cm⁻¹. "}, "known_errors": ["Against seven measured activation energies of eliminations from silanes, halodisilanes and germanes in the gas, r²SCAN+rVV10 with zero-point terms was off by 0.18 eV on average (8%), and missed our mark on the changes between like reactions (0.28 eV off, or about 100% of their mean size). On those molecules ωB97M-V (7%) and CCSD(T) (5%) met our marks. Taking SiF₂, SiCl₂, GeCl₂ or GeBr₂ out of a whole dimer on a perfect (100) terrace needed about twice the energy that their measured desorption temperatures imply (2.1 eV or 93% more, for an assumed prefactor of 10¹⁴ per second), which missed our mark, so a real face probably loses them by another route. These checks, and any counts of repeated searches, are from calculations in our DFT code, another code. The quickest 26 of 28 steps that were searched afresh in both codes had the same sort of outcome, though in one a search found only a part of the path. Their r²SCAN+rVV10 barriers and other energies differed by a mean 0.018 eV (under 2%), and by at most 0.05 eV but for two reaction energies (0.13 and 0.28 eV), whose searches probably found different products. The other 2 weren't compared.", "In a random 44 steps with a whole barrier, a harder search from another seed moved that by a mean 0.04 eV (3%), and lowered no highest saddle by over 0.05 eV, but in two it found only a barrier 0.3 or 0.5 eV (5 or 48%) higher. Of eight with a partial or stray path, it lowered one by 1.05 eV (75% of those barriers' mean). Of 11 with no barrier, it gave a saddle in one. ", "Energies are electronic ones, extrapolated to no smearing, with no zero-point, thermal or entropy terms and no spin–orbit coupling. They hold for this slab and coverage, and the slab's size wasn't varied for this case."], "reacting_bonds": {"mechanism_searched": "The reacting Si atom hands I to the Ge atom below it, and leaves.", "site_and_mechanism": "directly", "bonds_to_form": ["Ge46–I75"], "bonds_to_break": ["Si72–I75", "Si72–Ge46"]}, "outcome": "Two saddles were found on the path. The step's largest rise is from the surface before the step to the products apart.", "values": [{"quantity": "barrier", "definition": "The energy of saddle 1 less that of the surface before the step. It's the path's largest rise from a minimum to a later saddle. The path itself starts 0.04 eV above the latter, and no barrier between those two was calculated.", "eV": {"r²SCAN+rVV10": 1.46, "HSE06-D3(BJ)": 1.48, "rev-vdW-DF2": 1.2, "RPBE": 1.2, "ωB97M-V on a cluster": 1.55}, "agreement": "The slab's 3 methods with dispersion span 0.28 eV, or 19% of r²SCAN+rVV10's value.", "zero_point_term_to_add_eV": {"r²SCAN+rVV10": -0.03}}, {"quantity": "reverse barrier", "definition": "The energy of saddle 1 less that of the path's end. It's the largest such rise on the way back from the path's end.", "eV": {"r²SCAN+rVV10": 0.38, "HSE06-D3(BJ)": 0.37, "rev-vdW-DF2": 0.36, "RPBE": 0.46, "ωB97M-V on a cluster": 0.52}, "agreement": "The slab's 3 methods with dispersion span 0.02 eV, or 5% of r²SCAN+rVV10's value.", "zero_point_term_to_add_eV": {"r²SCAN+rVV10": -0.01}}, {"quantity": "largest rise", "definition": "Each method's own largest rise from one state to a later one, between the reactants and the products, among the states that it calculated. In r²SCAN+rVV10 it's from the surface before the step to the products apart.", "eV": {"r²SCAN+rVV10": 1.75, "HSE06-D3(BJ)": 2.08, "rev-vdW-DF2": 1.55, "RPBE": 1.2, "ωB97M-V on a cluster": 1.8}, "agreement": "The slab's 3 methods with dispersion span 0.53 eV, or 30% of r²SCAN+rVV10's value.", "zero_point_term_to_add_eV": {"r²SCAN+rVV10": -0.05}}, {"quantity": "reaction energy", "definition": "The energy of the products apart less that of the surface before the step. It's negative where the step releases energy. The surface after was relaxed from this path's end, and may not be in its lowest form.", "eV": {"r²SCAN+rVV10": 1.75, "HSE06-D3(BJ)": 2.08, "rev-vdW-DF2": 1.55, "RPBE": 0.67, "ωB97M-V on a cluster": 1.8}, "agreement": "The slab's 3 methods with dispersion agree on the sign, and span 0.53 eV, or 30% of r²SCAN+rVV10's value. RPBE, without dispersion, has the same sign as r²SCAN+rVV10.", "zero_point_term_to_add_eV": {"r²SCAN+rVV10": -0.05}}, {"quantity": "reaction energy before anything leaves", "definition": "The energy of the path's end less that of the surface before the step.", "eV": {"r²SCAN+rVV10": 1.08, "HSE06-D3(BJ)": 1.12, "rev-vdW-DF2": 0.84, "RPBE": 0.74, "ωB97M-V on a cluster": 1.03}, "agreement": "The slab's 3 methods with dispersion agree on the sign, and span 0.28 eV, or 26% of r²SCAN+rVV10's value. RPBE, without dispersion, has the same sign as r²SCAN+rVV10.", "zero_point_term_to_add_eV": {"r²SCAN+rVV10": -0.02}}, {"quantity": "desorption energy of what leaves", "definition": "The energy of the products apart less that of the path's end. It includes the surface's relaxation afterwards, and no barrier to it was searched for.", "eV": {"r²SCAN+rVV10": 0.66, "HSE06-D3(BJ)": 0.96, "rev-vdW-DF2": 0.71, "RPBE": -0.06, "ωB97M-V on a cluster": 0.77}, "agreement": "The slab's 3 methods with dispersion agree on the sign, and span 0.30 eV, or 45% of r²SCAN+rVV10's value. RPBE, without dispersion, has the opposite sign to r²SCAN+rVV10.", "zero_point_term_to_add_eV": {"r²SCAN+rVV10": -0.02}}], "rate_constants": {"about": "log₁₀ of rates in s⁻¹ over one saddle at one site, by harmonic transition-state theory. Each takes its method's energies, and r²SCAN+rVV10's quantum vibrations of the atoms that the zero-point terms cover, with those under 50 cm⁻¹ raised to that. The spread is that of the methods with dispersion. It isn't the whole error, since tunnelling, other paths, anharmonic motion and the other atoms' entropy are left out. None is given where a barrier is too low for the theory, or from a molecule that the method binds by under 3kT. They haven't been checked against measurements, and aren't rates of growth or etching.", "tables": [{"of": "From the surface before the step over saddle 1. The products lie above this saddle, so the whole step can be far slower.", "rates": [{"celsius": 25, "log10_per_second": {"r²SCAN+rVV10": -11.6, "HSE06-D3(BJ)": -11.9, "rev-vdW-DF2": -7.1, "RPBE": -7.0, "ωB97M-V on a cluster": -13.0}, "spread_in_decades": 5.9}, {"celsius": 250, "log10_per_second": {"r²SCAN+rVV10": -1.0, "HSE06-D3(BJ)": -1.2, "rev-vdW-DF2": 1.6, "RPBE": 1.6, "ωB97M-V on a cluster": -1.8}, "spread_in_decades": 3.4}, {"celsius": 600, "log10_per_second": {"r²SCAN+rVV10": 4.7, "HSE06-D3(BJ)": 4.5, "rev-vdW-DF2": 6.2, "RPBE": 6.2, "ωB97M-V on a cluster": 4.2}, "spread_in_decades": 2.0}]}, {"of": "Backwards from the path's end over saddle 1.", "rates": [{"celsius": 25, "log10_per_second": {"r²SCAN+rVV10": 6.0, "HSE06-D3(BJ)": 6.2, "rev-vdW-DF2": 6.4, "RPBE": null, "ωB97M-V on a cluster": 3.6}, "spread_in_decades": 2.8}, {"celsius": 250, "log10_per_second": {"r²SCAN+rVV10": 8.7, "HSE06-D3(BJ)": 8.8, "rev-vdW-DF2": 9.0, "RPBE": null, "ωB97M-V on a cluster": 7.4}, "spread_in_decades": 1.6}, {"celsius": 600, "log10_per_second": {"r²SCAN+rVV10": 10.2, "HSE06-D3(BJ)": 10.3, "rev-vdW-DF2": 10.3, "RPBE": null, "ωB97M-V on a cluster": 9.4}, "spread_in_decades": 0.9}]}]}, "notes": ["A separate search over sites and conformers found no product of this equation alone that lies more than 0.05 eV below this path's."], "states": {"about": "All of these are r²SCAN+rVV10's, unless a key names another method. An atom's number is its place in the cell, and a bonded neighbour is any atom within about 1.3 times the sum of the covalent radii, which at a saddle can be a mere contact. Energies count from the surface before the step, with any arriving gas far away. An imaginary wavenumber is from DFT's curvature along a direction that the optimiser's model gave, so its size is roughly a lower limit. A slab's gap and edges are those of the whole thin slab at its k-points, surface states and underside included, so they aren't the material's own. Those points omit Γ, so they can overstate even the slab's gap, and serve only to compare states. Where a molecule has no bound empty level, its LUMO is a state of its box. The dipole is the whole cell's, and is positive where its positive end is on top. Bader's charges are left out where their basins were doubtful, and on a slab with covalent bonds between like atoms, where their signs can mislead. Hirshfeld's are on another scale, and are usually several times smaller. ", "in_order": [{"state": "the surface before the step", "is": "a minimum", "energy_eV": 0.0, "lengths_Å": {"Ge46–I75": 4.05, "Si72–I75": 2.46, "Si72–Ge46": 2.42}, "bonded_neighbours_Å": {"Ge46": "Si72 2.42, Ge40 2.46, Ge39 2.46, Ge37 2.46", "Si72": "Ge46 2.42, I75 2.46, I74 2.46, I73 2.46", "I75": "Si72 2.46"}, "hirshfeld_charges_e": {"Ge46": -0.01, "Si72": 0.14, "I75": -0.01}, "gap_eV": {"r²SCAN+rVV10": 1.49, "HSE06-D3(BJ)": 1.82}, "band_edges_from_the_vacuum_eV": {"r²SCAN+rVV10": {"highest_filled": -4.91, "lowest_empty": -3.42}, "HSE06-D3(BJ)": {"highest_filled": -5.1, "lowest_empty": -3.28}}, "dipole_e_Å": -0.15}, {"state": "the path's start", "is": "a minimum", "energy_eV": 0.04, "lengths_Å": {"Ge46–I75": 4.09, "Si72–I75": 2.46, "Si72–Ge46": 2.44}}, {"state": "saddle 1", "is": "a saddle", "energy_eV": 1.46, "lengths_Å": {"Ge46–I75": 2.9, "Si72–I75": 2.69, "Si72–Ge46": 2.92}, "angles_deg": {"Si72–I75–Ge46": 63, "Si72–Ge46–I75": 55}, "bonded_neighbours_Å": {"Ge46": "Ge39 2.45, Ge37 2.47, Ge40 2.48, I75 2.90, Si72 2.92", "Si72": "I73 2.52, I74 2.52, I75 2.69, Ge46 2.92", "I75": "Si72 2.69, Ge46 2.90"}, "hirshfeld_charges_e": {"Ge46": 0.07, "Si72": 0.1, "I75": 0.03}, "gap_eV": {"r²SCAN+rVV10": 0.84, "HSE06-D3(BJ)": 1.18}, "dipole_e_Å": -0.48}, {"state": "intermediate 1", "is": "a minimum", "energy_eV": 1.2, "lengths_Å": {"Ge46–I75": 2.62, "Si72–I75": 2.91, "Si72–Ge46": 4.08}}, {"state": "saddle 2", "is": "a saddle", "energy_eV": 1.35, "lengths_Å": {"Ge46–I75": 2.58, "Si72–I75": 3.99, "Si72–Ge46": 5.29}, "angles_deg": {"Si72–I75–Ge46": 105, "Si72–Ge46–I75": 47}, "bonded_neighbours_Å": {"Ge46": "Ge39 2.44, Ge37 2.44, Ge40 2.45, I75 2.58", "Si72": "I74 2.50, I73 2.50", "I75": "Ge46 2.58"}, "hirshfeld_charges_e": {"Ge46": 0.06, "Si72": 0.18, "I75": -0.06}, "gap_eV": {"r²SCAN+rVV10": 1.23, "HSE06-D3(BJ)": 1.65}, "dipole_e_Å": -0.38}, {"state": "the path's end", "is": "a minimum", "energy_eV": 1.08, "lengths_Å": {"Ge46–I75": 2.56, "Si72–I75": 6.64, "Si72–Ge46": 7.36}, "bonded_neighbours_Å": {"Ge46": "Ge40 2.44, Ge39 2.44, Ge37 2.44, I75 2.56", "Si72": "H68 1.80, I74 2.52, I73 2.52", "I75": "Ge46 2.56"}, "hirshfeld_charges_e": {"Ge46": 0.05, "Si72": 0.14, "I75": -0.06}, "gap_eV": {"r²SCAN+rVV10": 1.34, "HSE06-D3(BJ)": 1.71}, "dipole_e_Å": -0.51, "other_bonds_since_the_reactants": "H68–Si72 formed"}, {"state": "the surface after the step", "is": "a minimum", "lengths_Å": {"Ge46–I75": 2.57}, "bonded_neighbours_Å": {"Ge46": "Ge40 2.44, Ge39 2.44, Ge37 2.44, I75 2.57", "I75": "Ge46 2.57"}, "hirshfeld_charges_e": {"Ge46": 0.05, "I75": -0.08}, "gap_eV": {"r²SCAN+rVV10": 1.49, "HSE06-D3(BJ)": 1.82}, "band_edges_from_the_vacuum_eV": {"r²SCAN+rVV10": {"highest_filled": -4.95, "lowest_empty": -3.46}, "HSE06-D3(BJ)": {"highest_filled": -5.13, "lowest_empty": -3.31}}, "dipole_e_Å": -0.18}, {"state": "the leaving gas", "is": "a molecule of SiI₂", "bonded_neighbours_Å": {"Si72": "I74 2.48, I73 2.48"}, "hirshfeld_charges_e": {"Si72": 0.17}, "homo_lumo_gap_eV": {"r²SCAN+rVV10": 2.46, "HSE06-D3(BJ)": 3.12}}]}, "structures": {"about": "Positions in Å of the reacting groups and the atoms that hold them, with the vacuum along +z. The minima and saddles are r²SCAN+rVV10's. The slab is periodic in its plane, so two bonded atoms may be printed a cell apart.", "the path's start": "Ge37 1.98 8.08 14.13; Ge39 4.00 4.61 14.13; Ge40 6.01 8.08 14.13; Ge46 4.00 6.93 14.96; H68 -2.00 3.45 16.38; Si72 3.99 6.93 17.40; I73 2.00 8.04 18.34; I74 4.01 4.67 18.36; I75 5.93 8.10 18.36", "saddle 1": "Ge37 1.96 8.11 14.14; Ge39 3.99 4.55 14.10; Ge40 5.99 8.07 14.06; Ge46 3.97 6.88 14.87; H68 -1.98 3.45 16.39; Si72 2.54 6.32 17.36; I73 1.56 8.27 18.61; I74 2.47 4.46 19.07; I75 5.14 6.98 17.53", "saddle 2": "Ge37 1.98 8.12 14.03; Ge39 4.01 4.60 14.02; Ge40 6.01 8.10 14.11; Ge46 3.97 6.91 14.78; H68 -2.02 3.46 16.42; Si72 0.28 4.78 17.90; I73 -1.01 6.31 19.39; I74 0.90 2.88 19.40; I75 3.71 6.73 17.34", "the path's end": "Ge37 1.98 8.09 14.06; Ge39 4.00 4.60 14.05; Ge40 6.02 8.09 14.03; Ge46 4.01 6.93 14.78; H68 -1.83 3.57 16.40; Si72 -1.64 3.69 18.19; I73 -3.95 4.62 18.59; I74 -1.97 1.22 18.57; I75 4.07 6.95 17.34"}, "run_times": ["relaxations with the learned potential PET-MAD and D3(BJ) (75 atoms): 39 s on 8 vCPUs (AMD EPYC).", "search for the step's paths with the learned potential PET-MAD and D3(BJ) (75 atoms): 439 s on 16 vCPUs (AMD EPYC).", "starts for a second search with the learned potential PET-MAD and D3(BJ) (75 atoms): 216 s on 8 vCPUs (AMD EPYC).", "searches for saddles and their ends with a learned potential, and not DFT (75 atoms): 16 s on one shared H100.", "single points on a second search's paths with the learned potential PET-MAD and D3(BJ) (75 atoms): 41 s on 4 vCPUs (AMD EPYC).", "search for the lowest product with the learned potential PET-MAD and D3(BJ) (75 atoms): 125 s on 16 vCPUs (AMD EPYC).", "first guesses at the step's saddles with the learned potential PET-MAD and D3(BJ) (75 atoms): 172 s on 16 vCPUs (AMD EPYC).", "relaxations with a learned potential, and not DFT (72 atoms): 8 s on one shared H100.", "checks of the proposed structures with the learned potential PET-MAD and D3(BJ) (75 atoms): 21 s on 8 vCPUs (AMD EPYC).", "single points of a molecule or a capped cluster in HSE06-D3(BJ), ωB97M-V, r²SCAN+rVV10, in a triple-zeta basis, in PySCF, 5 runs (19 to 22 atoms): 152 to 477 s each on 16 vCPUs (AMD EPYC, Intel Xeon).", "single points of a molecule or a capped cluster in HSE06-D3(BJ), ωB97M-V, r²SCAN+rVV10, in a triple-zeta basis, in PySCF (3 atoms): 30 s on 8 vCPUs (Intel Xeon)."]}